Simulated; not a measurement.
{"formula": "K3NpPu3Te8", "space_group": "R-3m", "property": "Mössbauer parameters", "of": {"nucleus": "237Np"}, "method": {"name": "r²SCAN+rVV10", "program": "dft", "known_error": "In our tests its isomer shifts missed 6 measured ones by 6 mm/s on average, of a range of 92."}, "notes": ["The parameters are for atoms at rest. They are calculated with harder PAW data than usual. Velocities are for the γ ray of 59.54 keV. The coupling is eQVzz, for the ground level's tabulated quadrupole moment Q of +3886 mb (Stone, IAEA, INDC(NDS)-0833, 2021).", "The isomer shift is against NpAl₂, from the density at the nucleus by a straight line that is fitted to the measured shifts of 6 sites. So few sites, of which only one is in a metal, make the known error itself unsure. The one of Np(VI) was missed by 16 mm/s when it was left out of the fit. We haven't compared this nucleus's calculated couplings with measured ones.", "Spin–orbit coupling is left out, which can move the gradients at and beside Np, Pu and Te. In our tests it moved some heavy elements' by next to nothing, and Bi's in Bi₂Se₃ by over half.", "The gradients are those of the magnetic state, whose order, uneven filling of the orbitals or slight distortion can give a site a gradient or an asymmetry that the structure's symmetry forbids.", "The remaining notes are on the crystal's structure and ground state.", "A partly filled 5f shell has several states in r²SCAN, and a calculation can end in one that is up to 0.1 eV per atom above the lowest, with another gap and another ranking of the magnetic orders.", "The ground state's moments on neptunium and plutonium are the spins alone, without the orbital moments that spin–orbit coupling brings. The real moments on neptunium and plutonium, and their order, may be quite different, or they may vanish.", "Spin–orbit coupling, which is left out, splits the 5f bands of neptunium and plutonium, and may change the band gap markedly.", "With moments on an open 5f shell, the gap in r²SCAN+rVV10 was typically one to two thirds of HSE06's in our tests, both without spin–orbit coupling, which may narrow them.", "r²SCAN+rVV10 can choose the wrong magnetic order, or give one to a crystal that really has none."], "values": {"sites": {"Np": {"isomer_shift_mm_per_s": 2, "quadrupole_coupling_mm_per_s": null}}}, "structure": {"cell": {"a": 9.068, "c": 24.37}, "sites": [["K", "9d", 0.5, 0, 0.5], ["Np", "3a", 0, 0, 0], ["Pu", "9e", 0.5, 0, 0], ["Te", "6c", 0, 0, 0.262], ["Te", "18h", 0.1629, 0.8371, 0.07]], "relaxed_in": "r²SCAN+rVV10", "starting_structure": "a calculated one from the Alexandria database"}, "ground_state": {"method": "r²SCAN+rVV10", "program": "dft", "energy_above_hull_meV_per_atom": 44, "magnetic_order": "ferrimagnetic"}, "notes_on_the_results": {"notes": ["At Np the calculation gives a quadrupole coupling eQVzz of +5.10 mm/s, from Vzz = +2.61 along c and η = 0, with Vzz in 10²¹ V/m².", "No quadrupole coupling is given as a value, since the f shell may be partly filled, and this calculation can't be relied on for which of its orbitals are filled.", "No hyperfine field is given, since at Np it usually comes mostly from the 5f electrons' orbital moment, which needs spin–orbit coupling."]}, "run_times": {"this_property": ["r²SCAN+rVV10 single point with electric field gradients (15 atoms, 196 k-points, spin-polarised, 800 eV cutoff): 5.5 min on 16 vCPUs (AMD EPYC)."]}}